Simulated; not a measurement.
{"formula": "CrIrBr6", "space_group": "C2", "property": "Bader charges", "method": {"name": "r²SCAN+U+rVV10 (U = 1 eV on Cr), with Bader's analysis of the density", "program": "our DFT code", "known_error": "In our tests on over 100 crystals, our DFT code's and VASP's mean charges of an element differed by 0.01 e in the median, and by about 0.3 e at most, in perchlorates, where our DFT code's match a calculation with all the electrons."}, "notes": ["A Bader charge is not an oxidation state: in a salt it's usually smaller, and in an alloy it also counts how the atoms share the space.", "Our own script averages the atoms' charges, and gives any maximum of the density on a bond between two like atoms of a non-metal or metalloid to those atoms.", "The values leave out spin–orbit coupling.", "The remaining notes are on the crystal's structure and ground state.", "In our tests on five chlorides and bromides, the gap in r²SCAN with a U was up to 1.5 eV too narrow.", "r²SCAN+U+rVV10 can choose the wrong magnetic order, or give one to a crystal that really has none."], "caution": "The crystal's structure or ground state is in some doubt; see the notes after the results.", "values": {"mean_charges_e": {"Cr": 1.47, "Ir": 0.69, "Br": -0.36}, "mean_basin_volumes_Å3": {"Cr": 10.1, "Ir": 16.2, "Br": 30.7}}, "structure": {"cell": {"a": 6.315, "b": 10.933, "c": 6.427, "beta": 108.22}, "sites": [["Cr", "2a", 0, 0, 0], ["Ir", "2a", 0, 0.6668, 0], ["Br", "4c", 0.2245, 0.8321, 0.2354], ["Br", "4c", 0.2496, 0.6594, 0.767], ["Br", "4c", 0.2534, 0.0085, 0.7669]], "relaxed_in": "r²SCAN+U+rVV10 (U = 1 eV on Cr)", "starting_structure": "a calculated one from the Open Quantum Materials Database"}, "ground_state": {"method": "r²SCAN+U+rVV10", "program": "our DFT code", "energy_above_hull_meV_per_atom": 7, "magnetic_order": "ferromagnetic", "kind_of_order_is_decided_in_this_method": false}, "notes_on_the_results": {"notes": ["The remaining notes are on the crystal's structure and ground state.", "The magnetic order is undecided, since the lowest states are too close to rank with confidence.", "The gap depends on the order: in r²SCAN+U+rVV10 and on the same k-points, another state, with opposed spins and no net moment, has a gap that is 0.14 eV wider."]}, "run_times": {"this_property": ["Our DFT code, r²SCAN+U+rVV10 single point with Bader charges (8 atoms, 192 k-points, spin-polarised): 54 s on 16 vCPUs (Intel Xeon)."]}}